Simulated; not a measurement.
{"formula": "C2H9N4O4PS", "space_group": "P-1", "property": "spin–orbit splittings at the band edges", "method": {"name": "r²SCAN with spin–orbit coupling", "program": "dft", "known_error": "In our tests on 11 semiconductors with no atom heavier than tellurium, r²SCAN's split-off energies were typically 5% under the measured ones (in Carrier and Wei, arXiv:cond-mat/0403409), while its gaps are usually too narrow, and its spin splittings have had only one test against measurement (Sakano et al., arXiv:1205.3005)."}, "notes": ["The bands, and so the gap, were made self-consistent with spin–orbit coupling, with no atom moved.", "The crystal has an inversion, which with time reversal keeps every level twofold, so no band's spins are split.", "Coordinates of k are in the reciprocal axes of the conventional cell.", "The remaining notes are on the crystal's structure and ground state.", "In a crystal of molecules, the gap in r²SCAN+rVV10 was typically 35 to 45% narrower than by G₀W₀ in our tests."], "values": {"r²SCAN_gap_without_the_coupling_eV": 3.69, "r²SCAN_gap_with_the_coupling_eV": 3.69, "valence_top_at": "zone-boundary point k = (0.5, 0, 0.5)", "conduction_bottom_at": "near k = (0.33, 0.42, 0.42)", "valence_spin_splitting_meV": 0, "valence_spin_splitting_coefficient_α_eV_Å": 0, "conduction_spin_splitting_meV": 0, "conduction_spin_splitting_coefficient_α_eV_Å": 0}, "structure": {"cell": {"a": 4.435, "b": 8.286, "c": 11.371, "alpha": 88.41, "beta": 87.47, "gamma": 87.36}, "sites": [["C", "2i", 0.1094, 0.136, 0.2498], ["C", "2i", 0.1498, 0.649, 0.6295], ["H", "2i", 0.045, 0.8979, 0.2773], ["H", "2i", 0.0717, 0.4189, 0.6933], ["H", "2i", 0.1149, 0.968, 0.6137], ["H", "2i", 0.1634, 0.375, 0.2323], ["H", "2i", 0.3023, 0.4335, 0.5657], ["H", "2i", 0.3103, 0.5932, 0.9245], ["H", "2i", 0.3106, 0.2082, 0.0943], ["H", "2i", 0.2655, 0.2415, 0.8656], ["H", "2i", 0.3642, 0.0043, 0.1305], ["P", "2i", 0.2856, 0.6583, 0.1062], ["O", "2i", 0.0253, 0.721, 0.1861], ["O", "2i", 0.1636, 0.6555, 0.9787], ["O", "2i", 0.422, 0.4969, 0.1464], ["O", "2i", 0.4679, 0.2095, 0.9029], ["N", "2i", -0.0154, 0.9895, 0.6883], ["N", "2i", 0.0376, 0.2916, 0.28], ["N", "2i", 0.1609, 0.4893, 0.6263], ["N", "2i", 0.2906, 0.1171, 0.1545], ["S", "2i", 0.3439, 0.7627, 0.5294]], "relaxed_in": "r²SCAN+rVV10", "starting_structure": "a measured one from the Crystallography Open Database"}, "ground_state": {"method": "r²SCAN+rVV10", "program": "dft", "energy_above_hull_meV_per_atom": 49, "magnetic_order": "none"}, "notes_on_the_results": {"notes": ["Without the coupling, neither edge is a threefold level that lies clear of the other bands, so no split-off energy is given."]}, "run_times": {"this_property": ["r²SCAN single point, 2 runs (42 atoms): 5 s (24 k-points) and 9 s (108 k-points) on 16 vCPUs (AMD EPYC).", "r²SCAN single point with band energies, 2 runs (42 atoms, 24 k-points): 13 s (bands at 76 k-points) and 18 s (bands at 109 k-points) on 16 vCPUs.", "r²SCAN+SOC single point with band energies (42 atoms, 24 k-points, with a search for the band edges over many further k-points): 17 s on 16 vCPUs (Intel Xeon).", "Together these used 17 vCPU-minutes."]}}